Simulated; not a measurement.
{"formula": "LaNi2Sn", "space_group": "Pnma", "property": "electric field gradients and quadrupole couplings", "method": {"name": "r²SCAN", "program": "our DFT code", "known_error": "In our tests on 74 crystals, 83 quadrupole couplings of various elements lay typically 10% from the measured ones, and within 25% four times in five, though small ones can be far off."}, "notes": ["The gradients are for atoms at rest. Vzz is the tensor's principal value of largest size. A coupling is the size of eQVzz/h, for the isotope's tabulated quadrupole moment Q (Stone, IAEA, INDC(NDS)-0833, 2021).", "Spin–orbit coupling is left out, which can move the gradients at and beside Sn. In our tests it moved some heavy elements' by next to nothing, and Bi's in Bi₂Se₃ by over half.", "The gradient at Ni is less sure than the known error says. In our repeats of gradients over 0.3 × 10²¹ V/m² that passed our other checks, our DFT code's and VASP's sizes differed by over a quarter at 17 of 48 sites of Ni and 12 of 44 of Ir, against 4% of all others."], "caution": "Some of these results are doubtful; see the notes after them.", "values": {"sites": {"La": {"Vzz_1e21_V_per_m2": 3.71, "asymmetry": 0.64, "Vzz_axis": "along b", "isotope": "139La", "quadrupole_coupling_size_MHz": 18.5, "highest_NQR_line_MHz": 3.78}, "Ni": {"Vzz_1e21_V_per_m2": 4.7, "asymmetry": 0.46, "isotope": "61Ni", "quadrupole_coupling_size_MHz": 18.4, "highest_NQR_line_MHz": 9.51}, "Sn": {"Vzz_1e21_V_per_m2": 11.8, "asymmetry": 0.35}}}, "structure": {"cell": {"a": 7.463, "b": 6.547, "c": 6.43}, "sites": [["La", "4c", 0.0122, 0.25, 0.1818], ["Ni", "8d", 0.157, 0.0624, 0.5653], ["Sn", "4c", 0.3538, 0.25, 0.8283]], "relaxed_in": "r²SCAN", "starting_structure": "a calculated one from the Alexandria database"}, "ground_state": {"method": "r²SCAN", "program": "our DFT code", "energy_above_hull_meV_per_atom": 37, "magnetic_order": "none"}, "notes_on_the_results": {"notes": ["At Ni and Sn, a coarser mesh of k-points may change the gradient by up to a quarter, or by 0.04 × 10²¹ V/m² where it is small.", "The remaining notes are on the crystal's structure and ground state.", "Another structure of this formula, one from Alexandria in space group Pmma, lies 16 meV per atom below the crystal."]}, "run_times": {"this_property": ["Our DFT code, r²SCAN single point with electric field gradients, 2 runs (16 atoms): 19 s (300 k-points) and 36 s (588 k-points) on 16 vCPUs (Intel Xeon)."]}}